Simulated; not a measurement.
{"formula": "TlAgPuCl6", "space_group": "P-31c", "property": "magnetic ordering temperature, exchange couplings and magnons", "method": {"name": "r²SCAN+U (U = 1 eV on Pu) fit to collinear orders' energies, with a classical Monte Carlo", "program": "The DFT code and UppASD 6.0.2", "known_error": "Our tests had too few crystals with such spins to give its error."}, "notes": ["These values belong to the calculated collinear order, which may well not be the real one, and another order would have others.", "The couplings are from the energies of collinear orders, with the relaxed crystal held. 9 runs were made, in cells of up to 36 atoms. The k-meshes have 15 to 48 points. The order's distortion, which is averaged out of the structure, is left out of these runs too. It lowers the calculated order, so the model can understate that order's stability and its ordering temperature.", "The Curie–Weiss temperature is much rougher than an ordering temperature, and can have the wrong sign where couplings compete.", "With the same couplings, quantum spins S would have mean-field and Curie–Weiss temperatures (S + 1)/S times as large as these classical ones.", "With a U the couplings and magnons may still be too strong. Classical spins order too low, which can hide that in the temperature.", "The remaining notes are on the crystal's structure and ground state.", "An order of f orbitals can distort a crystal far more here than it really does.", "r²SCAN+U can choose the wrong magnetic order, or give one to a crystal that really has none."], "caution": "Some of these results are doubtful; see the notes after them.", "structure": {"cell": {"a": 6.911, "c": 14.001}, "sites": [["Tl", "2b", 0, 0, 0], ["Ag", "2c", "1/3", "2/3", 0.25], ["Pu", "2d", "2/3", "1/3", 0.25], ["Cl", "12i", 0.0146, 0.3669, 0.642]], "relaxed_in": "r²SCAN+U (U = 1 eV on Pu)", "starting_structure": "a calculated one from the Alexandria database"}, "values": {"neel_temperature_K": null}, "ground_state": {"method": "r²SCAN+U", "program": "dft", "energy_above_hull_meV_per_atom": 20, "magnetic_order": "antiferromagnetic", "kind_of_order_is_decided_in_this_method": false}, "notes_on_the_results": {"notes": ["The fit is too poor for any of the figures below to be given as a value. Such a misfit comes from couplings of more than two spins, from orbitals that are filled differently in different orders, or from longer couplings than could be fitted.", "They are fitted to E = −Σ J e·e over pairs of unit vectors, so a positive J favours parallel spins. There are 2 couplings, out to 8.1 Å, which take in those of longer bonds. Of the couplings, 1 is too small to tell from none, and taken as none. The fit misses the energies by 0.08 meV per spin, where those energies span 0.30 meV per spin. The spins are Pu 4.0 μB, by the orders' net moments. Spin–orbit coupling is left out, and the functional describes the f moments of Pu badly, so what follows may be far from the truth.", "The chief couplings in meV, each with the first atom's number of such neighbours: Pu–Pu +0.04 (6 at 6.91 Å).", "All of one atom's couplings add up to: Pu +0.22 meV.", "In the model this order is stable against every small turn, so no spiral, canting or other order lies lower.", "In a classical Monte Carlo (UppASD) it orders at 0.42 K, against 0.86 K in mean field. In one direction its order has next to no stiffness, since its layers or chains are hardly coupled or since couplings cancel, and a lone layer or chain of such spins never quite orders. So the Monte Carlo's figure is only an estimate: the temperature at which the order spreads across the finite sample that was simulated, or across one of its layers. Whether and where the real crystal orders would depend on its anisotropy and on quantum fluctuations, which are left out. The Curie–Weiss temperature is +0.86 K for these classical spins.", "Magnons, by UppASD's linear spin-wave theory without anisotropy: their band is 0.17 meV wide, and a softer mode lies below the long waves, so no speed is given for them.", "The remaining notes are on the crystal's structure and ground state.", "The ground state's moments on plutonium are the spins alone, without the orbital moments that spin–orbit coupling brings. The real moments on plutonium, and their order, may be quite different, or they may vanish.", "The magnetic order is undecided, since the lowest states are too close to rank with confidence.", "An order of the f orbitals strains the crystal by up to 1.4% and shifts atoms by up to 0.04 Å, which is averaged out in the structure that is given."]}, "run_times": {"this_property": ["r²SCAN+U single point, 2 runs (18 atoms, 48 k-points, spin-polarised): 4.6 to 7.2 min each on 4 vCPUs (Intel Xeon).", "r²SCAN+U single point, 7 runs (36 atoms, spin-polarised): from 64 s (15 k-points) to 3.0 min (25 k-points) on 16 vCPUs, summing to 13 min.", "UppASD, classical Heisenberg Monte Carlo temperature scan with the model's ground state and spin waves (2 spins and 6 couplings per cell, supercells of some thousands of spins): 29 s on 16 vCPUs (AMD EPYC).", "Together these used 4.4 vCPU-hours."]}}